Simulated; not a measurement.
{"formula": "Hf", "space_group": "P6_3/mmc", "property": "sound speeds, the Debye temperature, and rough estimates of the thermal conductivity", "method": {"name": "Christoffel's equation for sound, starting from the crystal as relaxed in revTPSS", "program": "VASP 6.6.1", "run_in": "revTPSS", "by_quantity": ["Debye temperature, longitudinal speed of sound, transverse speed of sound: revTPSS, from the elastic constants"], "in_general": "The elastic constants, from strained cells in the ground state's own method, give the speeds and the Debye temperature. Cahill's model gives the conductivity of a glass, and Slack's formula a rough one for the crystal, with no scattering calculated and the anharmonicity guessed from Poisson's ratio. In our test on 51 measured crystals, with r²SCAN's elastic constants, Slack's was typically off by a factor of 2.6, either way. The ground state's own program gives the stresses. Our own scripts fit the elastic constants to them, and apply the published formulas."}, "values": {"longitudinal_sound_speed_of_a_polycrystal_in_km/s": 3.78, "shear_sound_speed_of_a_polycrystal_in_km/s": 2.09, "Debye_mean_of_the_sound_speeds_in_km/s": 2.32, "highest_sound_speed_in_any_direction_in_km/s": 3.94, "lowest_sound_speed_in_any_direction_in_km/s": 2.01, "acoustic_impedance_of_a_polycrystal_in_MRayl": 51.6, "Debye_temperature_from_the_elastic_constants_in_K": 248, "least_lattice_thermal_conductivity_at_300_K_by_Cahill's_model_in_W/(m_K)": 0.54, "lattice_thermal_conductivity_at_300_K_by_Slack's_formula_in_W/(m_K)": null}, "structure": {"cell": {"a": 3.164, "c": 5.009}, "sites": [["Hf", "2c", "1/3", "2/3", 0.25]], "relaxed_in": "revTPSS", "starting_structure": "a measured one from the Crystallography Open Database"}, "notes_on_the_results": {"notes": ["Sound, from the elastic constants by VASP's revTPSS: in a polycrystal 3.78 km/s lengthwise and 2.09 in shear, from a bulk modulus of 116 GPa, a shear modulus of 59.3 GPa and a density of 13.65 g/cm³. Its acoustic impedance is 51.6 MRayl.", "The three waves' speeds in km/s are 3.78, 2.09 and 2.01 along a; 3.94, 2.01 and 2.01 along c. Over all directions they range from 2.01 to 3.94.", "Debye temperature: 248 K, from a mean speed of 2.32 km/s, which is over the single crystal's directions and weights the slowest waves most.", "Cahill's model gives 0.54 W/(m K) at 300 K for the conductivity that its lattice would have as a glass, which is roughly the least that it could have.", "In revTPSS it is a metal, whose electrons carry and scatter heat, so Slack's estimate is left out."]}, "run_times": {"this_calculation": ["The learned potential PET-OMat, finite-difference Hessian to precondition DFT's relaxation, 4 runs (2 atoms): 1 to 10 s each on 4 vCPUs (AMD EPYC), summing to 22 s.", "VASP, revTPSS relaxation in a fixed cell for the elastic constants, 2 runs (2 atoms, 10,816 k-points, 1 step): 80 to 81 s each on 16 vCPUs (Intel Xeon).", "VASP, revTPSS relaxation in a fixed cell for the elastic constants, 2 runs (2 atoms, 10,816 k-points, 3 steps): 7.2 to 8.9 min each on 32 vCPUs.", "Together these used 9.3 vCPU-hours."]}}